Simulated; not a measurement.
{"material": "amorphous SiO₂/largely crystalline HfO₂ with an oxide layer of 50% Ce and 50% Nb", "family": "dipole layers between amorphous silica and largely crystalline hafnia", "design": {"dopant": "Nb", "codopant": "Ce", "share": 50}, "added_cations_1e14_per_cm2": {"Ce": 3.63, "Nb": 3.63}, "method": "Learned potentials made this structure. NEP89 quenched the two films, and PET-MAD relaxed them, and then, with every mass set to 25 u, melted the middle of the stack at 5000 K, held it at 3200 K for 4.5 ps, cooled it to 1400 K in 9 ps and then to 100 K, and relaxed it. r²SCAN at 500 eV (PAW, Γ point, dipole correction) then relaxed it for up to 12 steps, towards 0.12 eV/Å. Atoms tagged 0 stayed where the potentials put them, and those tagged 2 moved as one body. The undoped stacks' and crystalline oxides' values were calculated beforehand in the DFT code, with the same PAW files. A threshold shift is the vacuum step of a blank, which is the same stack with a layer of HfO₂, less this stack's.", "check_against_measurements": "This method missed its check: for six elements, differences between mean shifts were 0.32 V off, where 0.25 was allowed and predicting no change gives 0.44. That supports a large change's direction, and not its size. The other quantities are unchecked. No measured shift was compared for Ce. No measured shift was compared for Nb.", "limits": "There is no silicon channel, gate metal or fixed charge, and the layer was put at the interface by hand. The potentials have no explicit long-range electrostatics. PET-MAD's energies favour large dipoles more than r²SCAN's do, so it probably exaggerates differences between layers. The slab's free faces can set its gap. The melt's height is fixed by an assumed volume for each oxide, which the added thickness mostly repeats.", "note": "This is one small glass. Its step scatters from glass to glass by 0.6 to 1.2 V, depending on the layer, so only the mean of many is a prediction. A state's shares are as the DFT code divides it among the atoms, and another division would give other shares.", "zero_of_the_shifts": "The blank only adds HfO₂ to HfO₂, which should shift nothing, yet its vacuum step lies 0.26 ± 0.05 V from that of the stack with no layer, for an unknown cause. So the zero of these shifts is unsure by about that much, and those from the blank were mostly more negative than the measured ones.", "threshold_shift_of_all_cells_V": {"mean": -0.477, "standard_error": 0.052, "cells": 123, "mean_from_the_stack_with_no_layer": -0.204}, "r2SCAN": {"vacuum_step_hafnia_less_silica_eV": -0.726, "slab_gap_eV": 1.124, "highest_filled_state_shares": {"O": 0.95, "Si": 0.0, "Hf": 0.04, "Nb": 0.0, "Ce": 0.0}, "lowest_empty_state_shares": {"O": 0.04, "Si": 0.0, "Hf": 0.0, "Nb": 0.0, "Ce": 0.95}, "threshold_shift_V": -0.301, "largest_force_left_eV_per_angstrom": 0.099, "dopants": {"Ce": {"effective_coordination_number": 5.04, "oxygen_bond_angstrom": 2.248, "share_of_its_oxygens_on_Si": 0.2, "share_of_its_oxygens_on_Hf": 0.75}, "Nb": {"effective_coordination_number": 4.29, "oxygen_bond_angstrom": 1.891, "share_of_its_oxygens_on_Si": 0.22, "share_of_its_oxygens_on_Hf": 0.56}}, "Si_O_Si_bridges": 44, "oxygens_on_one_Si": 8, "O_O_bonds": 0}, "structure_from_the_learned_potentials": {"cell_angstrom": [10.5, 10.5, 30.0], "elements": "O Si O Si O O O O O O Si O Si O O O O Si O Si O O O Si O O Si O O O O Si Si Si O O Si O Si O O O O O O O Si Si Si O Si O Si Si O Si O O O O Si O Si Si O O O O O O Si O O Hf O O O O O O O Hf O O Hf O O Hf Hf Hf Hf O O O O O Hf O O O O O Hf O Hf Hf Hf O Hf O Hf Hf O O O Hf O Hf Hf O O O O Hf O O O O O O Hf O O Hf O O Hf O O Hf Hf O O O Nb Nb Ce O O O O O O O O Ce O O O O O Ce Ce O O O O O Nb Nb", "tags": "10001100010110110101101110011001111100011100111000100111100001000000010011211212221112221112221121211221212112211211211221221222211222112112221111111111111111111111111111", "positions_angstrom": [[2.808, 3.041, 12.061], [8.499, 0.38, 6.702], [6.005, 5.307, 8.295], [9.253, 5.872, 7.237], [6.471, 1.296, 12.755], [6.869, 3.998, 10.32], [2.183, 1.842, 8.483], [8.112, 10.235, 8.145], [0.698, 2.908, 6.563], [6.103, 8.928, 9.502], [9.8, 2.844, 7.41], [8.825, 5.617, 10.931], [1.042, 2.349, 9.544], [5.594, 0.103, 7.676], [1.845, 0.892, 13.259], [6.564, 9.315, 11.95], [1.512, 9.627, 8.152], [5.96, 8.18, 10.946], [10.091, 1.973, 8.746], [9.394, 6.911, 10.106], [4.297, 3.949, 9.943], [7.318, 10.379, 5.69], [6.688, 0.861, 10.142], [2.984, 4.143, 10.865], [9.034, 9.295, 16.712], [7.854, 5.862, 6.405], [1.434, 7.113, 6.388], [9.179, 8.528, 13.231], [2.599, 8.428, 10.13], [1.994, 0.681, 6.122], [9.397, 4.352, 7.776], [1.378, 8.118, 11.16], [9.392, 9.269, 11.822], [1.455, 2.197, 12.402], [6.849, 4.911, 12.76], [4.566, 7.834, 11.699], [5.011, 2.874, 6.487], [5.503, 6.865, 6.187], [4.252, 7.87, 6.195], [8.783, 8.322, 10.634], [2.084, 7.678, 12.539], [0.474, 9.407, 11.492], [9.069, 6.907, 8.501], [4.816, 9.271, 5.479], [0.467, 6.956, 10.498], [3.192, 5.557, 11.639], [7.257, 5.294, 11.24], [2.5, 8.381, 8.543], [2.096, 2.129, 6.879], [8.59, 2.023, 6.68], [3.528, 6.899, 12.507], [5.71, 4.23, 5.906], [5.738, 3.947, 9.171], [6.699, 5.395, 14.32], [3.893, 9.411, 14.392], [7.077, 0.332, 11.641], [0.891, 1.638, 10.977], [1.685, 7.072, 8.008], [0.053, 6.23, 6.269], [9.991, 10.393, 6.396], [1.025, 9.971, 6.622], [6.554, 6.683, 10.797], [6.66, 10.376, 8.858], [6.28, 5.552, 6.694], [3.852, 8.416, 7.662], [5.303, 1.534, 5.605], [3.381, 3.003, 6.453], [5.571, 2.79, 8.032], [1.128, 8.597, 5.793], [0.376, 3.055, 13.251], [5.718, 0.02, 6.053], [2.946, 6.941, 5.702], [8.003, 1.326, 16.342], [7.171, 10.053, 17.072], [6.627, 9.188, 22.701], [7.623, 2.754, 19.818], [8.199, 2.841, 14.262], [6.624, 3.941, 22.702], [9.941, 2.076, 18.573], [8.377, 3.615, 24.513], [8.377, 8.866, 24.514], [4.875, 5.055, 22.996], [6.865, 9.968, 14.962], [1.618, 10.48, 20.901], [10.373, 0.983, 20.22], [10.125, 9.189, 22.698], [1.383, 1.173, 24.461], [8.375, 10.304, 22.988], [3.014, 6.246, 20.352], [3.418, 1.592, 20.508], [4.469, 4.75, 16.98], [10.129, 1.214, 22.507], [4.877, 1.173, 24.46], [3.123, 3.942, 22.703], [10.201, 4.828, 18.722], [5.034, 9.62, 16.864], [4.877, 10.303, 22.989], [3.156, 5.213, 18.672], [1.374, 3.613, 24.521], [6.849, 7.93, 16.738], [3.334, 0.453, 18.81], [6.626, 6.465, 22.511], [3.125, 7.719, 24.092], [8.292, 5.137, 20.859], [3.125, 2.466, 24.088], [4.305, 1.103, 17.132], [10.126, 2.468, 24.089], [5.116, 2.621, 20.354], [2.266, 9.218, 19.274], [1.371, 8.866, 24.515], [1.376, 5.053, 22.995], [10.034, 6.062, 20.346], [2.455, 4.974, 16.197], [3.128, 1.219, 22.501], [9.22, 7.488, 19.324], [5.216, 8.134, 15.301], [4.872, 3.613, 24.516], [6.411, 4.457, 20.106], [10.256, 8.356, 17.946], [10.129, 3.938, 22.702], [8.369, 1.176, 24.458], [1.007, 8.88, 14.905], [1.382, 6.425, 24.465], [1.374, 10.305, 22.987], [3.626, 2.952, 17.473], [3.13, 6.469, 22.508], [3.124, 9.193, 22.706], [10.125, 6.465, 22.511], [8.378, 6.425, 24.466], [6.696, 9.325, 19.023], [6.577, 0.958, 20.225], [6.624, 1.215, 22.502], [4.877, 8.862, 24.514], [6.627, 7.717, 24.093], [1.383, 5.133, 20.877], [4.852, 0.081, 20.908], [10.126, 7.721, 24.09], [6.215, 1.159, 18.16], [3.973, 7.989, 19.484], [6.624, 2.468, 24.086], [8.378, 5.055, 22.993], [4.876, 6.422, 24.47], [1.371, 7.553, 20.065], [4.728, 5.206, 20.928], [2.258, 10.192, 14.639], [5.651, 7.856, 18.44], [8.279, 3.021, 17.757], [8.702, 0.233, 11.772], [8.48, 0.286, 20.74], [1.608, 2.421, 19.981], [2.542, 0.692, 16.134], [5.376, 1.833, 15.453], [5.576, 4.73, 15.249], [6.209, 4.244, 18.068], [10.241, 6.901, 16.512], [1.782, 6.769, 15.543], [3.87, 6.776, 14.087], [4.511, 6.922, 16.819], [1.618, 3.877, 9.941], [10.247, 3.541, 16.209], [0.32, 10.052, 18.89], [8.791, 7.641, 15.073], [1.377, 3.733, 18.22], [1.794, 8.339, 17.514], [8.194, 5.299, 15.007], [6.586, 7.048, 14.237], [6.327, 6.458, 19.281], [0.14, 5.705, 14.252], [9.796, 4.035, 14.532], [6.941, 1.425, 14.621]]}, "structure_after_r2SCAN": {"cell_angstrom": [10.5, 10.5, 30.0], "elements": "O Si O Si O O O O O O Si O Si O O O O Si O Si O O O Si O O Si O O O O Si Si Si O O Si O Si O O O O O O O Si Si Si O Si O Si Si O Si O O O O Si O Si Si O O O O O O Si O O Hf O O O O O O O Hf O O Hf O O Hf Hf Hf Hf O O O O O Hf O O O O O Hf O Hf Hf Hf O Hf O Hf Hf O O O Hf O Hf Hf O O O O Hf O O O O O O Hf O O Hf O O Hf O O Hf Hf O O O Nb Nb Ce O O O O O O O O Ce O O O O O Ce Ce O O O O O Nb Nb", "tags": "10001100010110110101101110011001111100011100111000100111100001000000010011211212221112221112221121211221212112211211211221221222211222112112221111111111111111111111111111", "positions_angstrom": [[2.986, 2.895, 11.982], [8.499, 0.38, 6.702], [6.005, 5.307, 8.295], [9.253, 5.872, 7.237], [6.608, 1.258, 12.792], [6.924, 3.962, 10.259], [2.183, 1.842, 8.483], [8.112, 10.235, 8.145], [0.698, 2.908, 6.563], [6.14, 8.904, 9.483], [9.8, 2.844, 7.41], [8.945, 5.561, 10.869], [1.05, 2.32, 9.556], [5.594, 0.103, 7.676], [2.15, 0.691, 13.171], [6.613, 9.268, 11.934], [1.512, 9.627, 8.152], [6.036, 8.127, 10.914], [10.091, 1.973, 8.746], [9.481, 6.897, 10.09], [4.311, 4.004, 9.929], [7.318, 10.379, 5.69], [6.703, 0.836, 10.161], [3.014, 4.097, 10.882], [9.466, 9.264, 16.692], [7.854, 5.862, 6.405], [1.434, 7.113, 6.388], [9.455, 8.541, 13.213], [2.687, 8.418, 10.114], [1.994, 0.681, 6.122], [9.397, 4.352, 7.776], [1.483, 8.112, 11.156], [9.518, 9.265, 11.779], [1.681, 2.001, 12.359], [7.018, 4.827, 12.678], [4.656, 7.701, 11.649], [5.011, 2.874, 6.487], [5.503, 6.865, 6.187], [4.252, 7.87, 6.195], [8.86, 8.288, 10.65], [2.21, 7.696, 12.531], [0.583, 9.42, 11.402], [9.069, 6.907, 8.501], [4.816, 9.271, 5.479], [0.554, 6.952, 10.498], [3.179, 5.477, 11.719], [7.374, 5.248, 11.16], [2.5, 8.381, 8.543], [2.096, 2.129, 6.879], [8.59, 2.023, 6.68], [3.61, 6.838, 12.514], [5.71, 4.23, 5.906], [5.738, 3.947, 9.171], [7.059, 5.346, 14.215], [4.324, 9.332, 14.342], [7.134, 0.283, 11.641], [0.983, 1.544, 10.96], [1.685, 7.072, 8.008], [0.053, 6.23, 6.269], [9.991, 10.393, 6.396], [1.025, 9.971, 6.622], [6.688, 6.65, 10.752], [6.66, 10.376, 8.858], [6.28, 5.552, 6.694], [3.852, 8.416, 7.662], [5.303, 1.534, 5.605], [3.381, 3.003, 6.453], [5.571, 2.79, 8.032], [1.128, 8.597, 5.793], [0.653, 2.84, 13.282], [5.718, 0.02, 6.053], [2.946, 6.941, 5.702], [8.471, 1.254, 16.299], [7.605, 9.997, 16.999], [7.295, 9.0, 22.708], [8.227, 2.615, 19.798], [8.504, 2.817, 14.233], [7.292, 3.754, 22.709], [10.574, 2.053, 18.635], [9.045, 3.428, 24.52], [9.044, 8.679, 24.521], [5.542, 4.868, 23.003], [7.324, 9.926, 14.906], [2.229, 10.296, 20.907], [11.011, 0.851, 20.234], [10.793, 9.002, 22.705], [2.051, 0.985, 24.468], [9.043, 10.116, 22.995], [3.674, 6.113, 20.406], [4.066, 1.41, 20.533], [4.999, 4.602, 17.026], [10.796, 1.027, 22.514], [5.545, 0.985, 24.467], [3.791, 3.755, 22.71], [10.924, 4.888, 18.673], [5.496, 9.49, 16.835], [5.545, 10.115, 22.996], [3.799, 5.105, 18.7], [2.042, 3.425, 24.528], [7.307, 7.832, 16.616], [3.892, 0.251, 18.843], [7.294, 6.278, 22.518], [3.793, 7.531, 24.099], [8.976, 4.996, 20.83], [3.793, 2.278, 24.095], [4.764, 0.962, 17.169], [10.794, 2.281, 24.096], [5.75, 2.464, 20.404], [2.788, 9.024, 19.32], [2.039, 8.678, 24.522], [2.043, 4.866, 23.002], [10.711, 5.995, 20.378], [2.968, 4.768, 16.288], [3.796, 1.032, 22.508], [9.886, 7.448, 19.389], [5.563, 8.009, 15.286], [5.539, 3.426, 24.523], [7.064, 4.342, 20.119], [10.707, 8.304, 17.892], [10.797, 3.75, 22.709], [9.036, 0.988, 24.465], [1.52, 8.753, 15.04], [2.05, 6.238, 24.472], [2.042, 10.118, 22.994], [4.152, 2.805, 17.614], [3.798, 6.281, 22.515], [3.792, 9.006, 22.713], [10.793, 6.277, 22.518], [9.045, 6.237, 24.473], [7.286, 9.165, 18.94], [7.197, 0.815, 20.249], [7.292, 1.028, 22.509], [5.545, 8.675, 24.521], [7.294, 7.529, 24.1], [2.045, 4.95, 20.844], [5.5, -0.095, 20.9], [10.794, 7.534, 24.097], [6.722, 1.021, 18.177], [4.56, 7.846, 19.454], [7.292, 2.28, 24.093], [9.046, 4.867, 23.0], [5.544, 6.235, 24.477], [2.057, 7.44, 20.317], [5.394, 5.064, 20.934], [2.684, 10.09, 14.612], [6.206, 7.722, 18.407], [8.808, 2.85, 17.738], [8.764, 0.193, 11.753], [9.117, 0.16, 20.713], [2.238, 2.244, 20.078], [3.036, 0.591, 16.108], [5.836, 1.78, 15.551], [6.048, 4.664, 15.249], [6.782, 4.086, 18.07], [10.527, 6.854, 16.444], [2.164, 6.546, 15.666], [4.026, 6.705, 14.086], [4.993, 6.772, 16.808], [1.62, 3.841, 9.998], [10.55, 3.483, 16.178], [0.923, 9.943, 18.85], [9.1, 7.653, 15.061], [2.0, 3.622, 18.372], [2.216, 7.99, 17.622], [8.627, 5.323, 14.733], [6.882, 6.99, 14.139], [6.938, 6.321, 19.2], [0.711, 5.517, 14.268], [10.176, 3.965, 14.486], [7.318, 1.383, 14.578]]}, "run_times": ["melt and quench of 2 cells with the learned potential PET-MAD, 64 runs (170 atoms): 2,594 to 6,460 s each on 4 vCPUs (AMD EPYC, Intel Xeon).", "r²SCAN relaxation, 128 runs (170 atoms): 470 to 13,228 s each on 16 vCPUs (AMD EPYC, Intel Xeon).", "HSE06 single point, 4 runs (170 atoms): 803 to 1,091 s each on 16 vCPUs (AMD EPYC)."]}